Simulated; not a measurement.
{"film": "amorphous In–Mg oxide (In:Mg = 5:1)", "defect": "one H in an oxygen vacancy", "series": "Single H atoms in oxygen vacancies in amorphous In–Mg oxide (In:Mg = 5:1), from site to site", "method": "Plane-wave PAW DFT in our DFT code, at the one k-point (¼, ¼, ¼) and at the film's own fixed lattice. r²SCAN found the structures, with the middle of a smooth cutoff at 330 eV in the searches and then at 540 eV. HSE06, DD-PBE0 and HISS are single points at those structures, at 510 eV. DD-PBE0 has 1/ε∞ = 0.254 of exact exchange, by the film's calculated ε∞, and HISS is a double range-separated hybrid. An even number of electrons was relaxed without spin, and then tested for a lower magnetic state in r²SCAN, but in the hybrids only at saddles with a narrow gap. \"HSE06, relaxed\" is no single point, but has each structure converged again in HSE06. At each charge DFT relaxed starting structures about the site, and for a full shell that stayed there a learned potential proposed more. The lowest form at the site was taken, which needn't be the lowest in the cell. Where hops were searched, it then settled, step by step, into any lower minimum that it reaches with its electrons kept, either over less than 0.2 eV or, if that minimum is no hop away, by a way no higher than its lowest hop. Values are for the settled form unless they say otherwise. Only forms with the H on metal were searched, and a hydroxyl beside trapped electrons may lie lower, as one did by 1.1 eV in r²SCAN in a cell of amorphous SnO₂. Further electrons count as the defect's if a metal within 4.2 Å of the H has a good share of them, so their trap may be a new bond beside it. Some starts at −1 moved metals, an O or the H by 1 to 3 Å to make room for one, and how fast such a form arises is unknown. The learned potential followed up only the first round of those starts, and only where that gave a new or lower form. A formation energy has the Fermi level at the conduction edge, counts O from ½O₂ and H from ½H₂ at rest, and has Kumagai and Oba's correction for a charge's images. A level (q/q′) is the Fermi level at which those charges tie. Levels are counted from the same method's conduction edge in the perfect cell, with its atoms at rest, so a negative one is in the gap and a positive one in the band. That edge is at Γ, from a 2×2×2 mesh. Electrons that spread over more than a quarter of the atoms are the band's, and give no value. Atoms' shares and charges, lengths and harmonic wavenumbers are r²SCAN's. A free energy adds the ideal gas and three modes for each atom that comes or goes, and no other change in the film's vibrations or edges. To see whether the glass itself had relaxed, each full shell's form was undone, with any missing O put back in the best of up to 25 holes. A form one hop away wasn't, and may include such a gain. It's the end of one of the lowest few hops, and others may end lower. A metal counts as bonded to O and to H within 2.65 and 2.45 Å for In and 2.65 and 2.45 Å for Mg. A bond to O is broken or made if it passes that by 0.15 Å on both sides. Coordinates are in Å from the O, the vacant site, the H or the middle of two H.", "film's_making": "The film is modelled by 6 cubic and periodic cells of 145 atoms, with no surface and no hydrogen of their own. They're fully oxidised (In at +3, Mg at +2), so no cation dopes them, and they have no carriers. A learned potential cooled each from a melt, at 30 K/ps from 1,900 to 700 K, at no pressure. Its cations began mixed at random, and cells so small can't show whether they would separate. 2 more of this film's cells were dropped for beginning to crystallise. r²SCAN relaxed the cells to zero pressure, though a cube keeps a shear stress, mostly of 1 to 2 GPa, and aged them: it put a vacancy (neutral, and +2) or a proton at each O, or a hydride beside each metal atom, relaxed, undid that and relaxed again, and kept forms that were over 0.04 eV lower with no O–O or metal–metal bond. A wider search can still find lower ones. A sputtered or ALD film isn't made so, and its structure may differ.", "known_errors": "A random sample of defects was repeated, across some tens of amorphous oxides of In or Sn with various other cations. At the same structures, 34 r²SCAN levels differed in VASP by 0.03 eV, and 70 formation energies by 0.05 (root mean squares; 2 and 4% of the gap). From each method's conduction edge, 136 levels lay on average 0.53 eV higher in r²SCAN than in the RPA with G₀W₀'s edge, and 0.38 higher in HSE06 (20 and 14% of G₀W₀'s gap). DD-PBE0's and HISS's differed from the RPA's by 2 and 4% of it (root mean squares), though their gaps are 19 and 23% wider. None of those was a one-electron level, or that of a hydroxyl's own search. The following tests are of the same methods in amorphous In–Ga–Zn oxides, and not in this film. At 34 sites r²SCAN's search was repeated with twice the effort and another seed. Of their 60 forms, 49 kept their energy within 0.05 eV. Seven came out lower, by up to 0.4 eV (about 30% of r²SCAN's gap), and four higher, by up to 0.75. Forms in five compositions were relaxed again in cells eight times as large, in r²SCAN at the lower cutoff and with no new search. Some bare vacancies then gave their electrons to the band, and fell by 0.4 to 1.5 eV (30% of r²SCAN's gap or more), so the small cell can hold forms that a film wouldn't. They were all three neutral ones whose filled level lay within 0.3 eV of the conduction edge, three of 13 from there to 0.7, and seven of nine at +1 within 0.6, but none of 13 deeper forms. With electrons kept at the defect, 39 levels moved by 0.05 eV (root mean square; 4% of that gap), and 81 formation energies by 0.06, but 20 others, in which more than five atoms move over 0.5 Å, by 0.18 (15%). Those tests were made before starts that rearrange the film were added at −1. With about twice the starts, that form's energy then stayed within 0.05 eV at 11 of 16 sites, fell at two, by up to 0.7 eV (about half of r²SCAN's gap), and rose at three, by up to 0.5. In cells eight times as large, 20 forms with two electrons trapped beside one H were relaxed again too. Five of the nine whose filled level lay over r²SCAN's conduction edge or within 0.3 eV of it gave them to the band, but none of 11 deeper ones. With their electrons kept, their levels moved by 0.05 eV (root mean square; 3% of r²SCAN's gap).", "lab_check": "Nothing that this method gives for defects in this film has been checked against measurements. Against six measured amorphous oxides with Sn or Mg, HSE06's gaps were on average 31% too narrow, and HISS's and DD-PBE0's 12 and 15% off (root mean squares). What follows is of the same method in oxides of In, Ga and Zn alone. We found no measured thermodynamic level or formation energy of this defect in an amorphous film, so those and their trends with composition are unchecked. In crystalline ZnO, r²SCAN makes H on an O site a shallow donor, as is observed. Five of hydrogen's harmonic wavenumbers in crystalline ZnO and In₂O₃ were 5.3% from measured ones in r²SCAN (root mean square, with the stretches' anharmonicity taken out), which just misses our bar of 5%. This defect's two were 8% low and 5% high. HSE06's gap of amorphous InGaZnO₄ is 21% under measured ones, and DD-PBE0's and HISS's are 8 to 9% over.", "cell": {"atoms": "In50 Mg10 O85", "side_Å": 12.35, "film's_density_g/cm³": 6.47}, "site": "cell 6, site 110 (In3Mg), an O that was chosen at random, apart from its cell's others", "that_O_in_the_perfect_film": {"its_metals_(and_how_many_O_each_has)": "Mg at 2.05 Å (5 O), In at 2.13 Å (5 O), In at 2.19 Å (6 O), In at 2.21 Å (6 O)", "Bader_charge_e": -1.36, "electron's_potential_energy_over_the_mean_at_O_eV": 0.32, "atoms_within_3.5_Å_xyz": "O 0.00 0.00 0.00; Mg 1.79 0.14 1.00; In -2.02 -0.26 0.62; In -0.32 2.13 -0.40; In 0.84 -1.54 -1.35; O -2.17 1.10 -1.18; O 1.55 2.16 0.74; O 1.99 -1.86 0.56; O -1.13 2.04 1.66; O 1.84 0.04 -2.25; O -1.20 -1.75 2.00; O -0.29 -3.08 -0.49; O -0.69 -1.15 -2.96; O 1.56 0.36 2.93; In -0.05 -0.77 3.40"}, "cell's_gap_eV": {"r²SCAN": 1.17, "HSE06": 2.11, "DD-PBE0": 2.83, "HISS": 3.01, "HSE06, relaxed": 2.18}, "calculated_static_permittivity_in_the_correction": 14.6, "charges": [{"charge": "+1", "starting_structures": "28", "hydrogen_is": "H on metal", "hydrogen": [{"nearest_O_Å": 2.565, "its_metals": "In at 2.05 Å (4 O), In at 2.16 Å (5 O)", "Bader_charge_e": -0.5}], "from_the_chosen_site_Å": 0.89, "film's_change": {"furthest_move": "In by 1.53 Å", "move_over_0.5_Å": "9 In, 13 O and 3 Mg", "bonds_broken": "11 In–O and 2 Mg–O", "bonds_made": "12 In–O and 3 Mg–O"}, "atoms_within_3.5_Å_xyz": "H 0.00 0.00 0.00; In -1.62 -0.20 -1.25; In 0.13 2.13 0.30; In 1.52 -1.78 -0.79; O -1.73 1.78 -0.65; O -0.06 -1.19 -2.34; O 2.38 -0.06 -1.41; O -0.11 -1.53 2.42; O 2.00 1.70 1.40; O 0.70 2.38 -1.80; O -2.57 -1.68 -0.07; In 1.03 0.63 -2.90; O 0.17 -3.18 0.02; In -2.13 -1.54 2.02; Mg 2.79 -0.07 1.79; O 2.62 -1.93 1.12; O -0.56 2.46 2.33", "H's_wavenumbers_cm⁻¹": [963, 824, 683], "formation_energy_eV": {"r²SCAN": 2.25, "HSE06": 2.19, "DD-PBE0": 2.51, "HISS": 2.84, "HSE06, relaxed": 2.14}, "of_which_the_images'_correction_in_r²SCAN_eV": 0.07, "to_add_for_a_free_energy_eV": {"note": "Those two gases can't be in equilibrium together. In H₂, water sets a far lower potential for O, which wasn't calculated."}}, {"charge": "0", "starting_structures": "3, of which 3 gave electrons to the conduction band", "no_form": "r²SCAN found none here, and the hybrids weren't tried."}, {"charge": "−1", "starting_structures": "68, of which 50 gave electrons to the conduction band, 1 went to another place or bonding and 1 trapped their charge elsewhere in the film", "hydrogen_is": "H on metal", "hydrogen": [{"nearest_O_Å": 2.48, "its_metals": "In at 1.92 Å (5 O), In at 2.22 Å (5 O), In at 2.23 Å (5 O)", "Bader_charge_e": -0.51}], "trapped_electrons": {"of_the_highest_filled_level": "In with 4 O has 17% (and gains 0.49 e), In with 4 O has 15% (and gains 0.50 e)", "closest_of_those_metals": "In–In at 2.82 Å, against 3.55 in the perfect film"}, "from_the_chosen_site_Å": 0.36, "film's_change": {"furthest_move": "O by 1.54 Å", "move_over_0.5_Å": "5 O, 3 In and 2 Mg", "bonds_broken": "6 In–O", "bonds_made": "5 In–O and 2 Mg–O"}, "atoms_within_3.5_Å_xyz": "H 0.00 0.00 0.00; In -1.76 -0.17 0.75; In 1.21 -1.36 -1.28; In 0.20 2.13 -0.61; O -1.78 1.37 -1.06; O 1.76 0.61 -1.73; O 2.21 -1.47 0.69; O -0.86 -1.70 2.01; O 1.53 2.08 1.05; O -0.04 -2.81 -0.45; Mg 2.42 0.35 1.50; O -1.10 0.95 2.50; O -0.28 -0.93 -2.94; O -2.78 -1.29 -0.90; In -2.22 -0.17 -2.65; In 0.88 -2.95 1.60", "H's_wavenumbers_cm⁻¹": [1303, 872, 679], "trapped_electrons'_Kohn–Sham_level_eV": {"r²SCAN": 0.16, "HSE06": -0.28, "DD-PBE0": -0.95, "HISS": -0.72, "HSE06, relaxed": -0.55}, "formation_energy_eV": {"r²SCAN": 4.54, "HSE06": 4.23, "DD-PBE0": 3.94, "HISS": 4.4, "HSE06, relaxed": 4.16}, "of_which_the_images'_correction_in_r²SCAN_eV": 0.07, "to_add_for_a_free_energy_eV": {"note": "Those two gases can't be in equilibrium together. In H₂, water sets a far lower potential for O, which wasn't calculated."}}], "level_(+1/−1)_from_the_conduction_edge_eV": {"r²SCAN": 1.15, "HSE06": 1.02, "DD-PBE0": 0.72, "HISS": 0.78, "HSE06, relaxed": 1.01}, "stable_charge_at_the_conduction_edge,_before_any_hop": {"r²SCAN": "+1", "HSE06": "+1", "DD-PBE0": "+1", "HISS": "+1", "HSE06, relaxed": "+1"}, "those_methods_agree_on_it": true, "formation_energy_of_this_site's_vacancy_with_no_H,_before_any_settling_elsewhere,_by_charge_eV": {"+2": {"r²SCAN": 2.21, "HSE06": 2.1, "DD-PBE0": 2.75, "HISS": 3.03, "HSE06, relaxed": 2.16}}, "energy_of_filling_it_from_H₂,_for_each_H,_with_electrons_at_the_conduction_edge_eV": {"from charge +2 to +1": {"r²SCAN": 0.04, "HSE06": 0.09, "DD-PBE0": -0.24, "HISS": -0.19, "HSE06, relaxed": -0.02}}, "notes": ["At charge −1, in r²SCAN and HSE06, the highest filled level lies over the conduction edge or within 0.3 eV of it, so in a larger cell the band may take its electrons."], "note_on_the_runs": "A run of rough relaxations has up to four, with the time of all and the steps of the longest.", "run_times": ["rough r²SCAN relaxations of a search, in our DFT code, 51 runs (145 atoms): 56 to 1,684 s each on 4 vCPUs (AMD EPYC, Intel Xeon).", "relaxations with a learned potential, and not DFT, 2 runs (145 atoms): 6 to 7 s each on one shared H100.", "r²SCAN relaxation and single point, in our DFT code, 5 runs (145 atoms): 130 to 436 s each on 8 vCPUs (AMD EPYC, Intel Xeon).", "single points in HSE06, DD-PBE0, HISS, with the search for lower states, in our DFT code, 3 runs (145 atoms): 36 to 65 s each on one H100.", "HSE06 relaxation and single point, in our DFT code, 3 runs (145 atoms): 20 to 34 s each on one H100.", "r²SCAN force constants by finite differences, in our DFT code, 3 runs (145 atoms): 150 to 362 s each on 8 vCPUs (AMD EPYC, Intel Xeon).", "the molecule O₂ in each method, in our DFT code (2 atoms): 59 s on one H200.", "the molecule H₂ in each method, in our DFT code (2 atoms): 42 s on one H200.", "single points in r²SCAN, HSE06, DD-PBE0, HISS, with the search for lower states, in our DFT code (145 atoms): 100 s on one H100.", "single points in HSE06, with the search for lower states, in our DFT code (145 atoms): 41 s on one H100."]}